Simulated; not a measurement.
{"formula": "La3SiBr3", "space_group": "I4_132", "property": "Bader charges", "method": {"name": "r²SCAN+rVV10, with Bader's analysis of the density", "program": "our DFT code", "known_error": "In our tests on over 100 crystals, our DFT code's and VASP's mean charges of an element differed by 0.01 e in the median, and by about 0.3 e at most, in perchlorates, where our DFT code's match a calculation with all the electrons."}, "notes": ["A Bader charge is not an oxidation state: in a salt it's usually smaller, and in an alloy it also counts how the atoms share the space.", "Our own script averages the atoms' charges, and gives any maximum of the density on a bond between two like atoms of a non-metal or metalloid to those atoms.", "Electrons between the atoms, as in an electride, count as an atom's unless the density has a maximum there."], "values": {"mean_charges_e": {"La": 1.5, "Si": -2.07, "Br": -0.8}, "mean_basin_volumes_Å3": {"La": 24.7, "Si": 34.8, "Br": 38.1}}, "structure": {"cell": {"a": 12.17}, "sites": [["La", "24g", 0.125, 0.1163, 0.3663], ["Si", "8a", 0.125, 0.125, 0.125], ["Br", "24h", 0.125, 0.3821, 0.8679]], "relaxed_in": "r²SCAN+rVV10", "starting_structure": "a measured one from the Crystallography Open Database"}, "ground_state": {"method": "r²SCAN+rVV10", "program": "our DFT code", "energy_above_hull_meV_per_atom": 0, "magnetic_order": "none"}, "run_times": {"this_property": ["Our DFT code, r²SCAN+rVV10 single point with Bader charges (28 atoms, 5×5×5 k-mesh): 35 s on 16 vCPUs (AMD EPYC)."]}}